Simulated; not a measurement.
{"series": "Capture at the levels of v_Si–H_i in α-quartz SiO₂", "what_changes": "the charge", "about": "These values are gathered from the members' own records, and the series may have further members that aren't given here. A pair of members is compared in the methods that have both. The methods disagree on it if two put it in opposite orders, each by more than any stated margin, and it's otherwise too close to tell if one is within that margin. Signs are counted likewise. A percentage is null where the mean size is within the margin. Agreement between methods doesn't show that they're right.", "quantities": [{"quantity": "the level above the valence band, in eV", "methods_and_checks": ["DFT, in supercells of 120 to 224 sites, with the screened hybrid HSE06, r²SCAN with 1/ε∞ of exact exchange (DD-r²SCAN), the middle-range hybrid HISS and plain r²SCAN. Each has its own band edges and its own curves, along the line between the two charges' minima. A small v is a vacancy. HSE06's levels passed their lab check, missing 55 measured ones, mostly in Si, Ge and GaN, by 0.13 eV on average (10% of the gap), while HISS's and r²SCAN's failed it. HSE06's differences within a host missed by 0.14 eV, nearly their own mean size, its only three in oxides were about 0.4 eV too shallow, and no gate oxide or silicon nitride was checked."], "members": [{"member": "(+1/0)", "note": "Its own record has further notes.", "HSE06": 2.36, "DD-r²SCAN": 4.04, "HISS": 2.97, "r²SCAN": 1.47}, {"member": "(-1/-2)", "note": "-2 is never the stable charge. Its own record has further notes.", "HSE06": 4.54, "DD-r²SCAN": 6.04, "HISS": 5.21, "r²SCAN": 3.43}], "agreement": {"margin": 0.03, "all methods": {"on_each_member's_sign": {"disagree": 0}, "on_each_pair's_order": {"disagree": 0}}, "DD-r²SCAN against HSE06": {"on_each_member's_sign": {"disagree": 0}, "on_each_pair's_order": {"disagree": 0}, "mean_difference": 1.59, "mean_absolute_difference_as_percent_of_the_mean_size": 46.1, "mean_absolute_difference_in_changes_between_members_as_percent_of_their_mean_size": 8.3}, "HISS against HSE06": {"on_each_member's_sign": {"disagree": 0}, "on_each_pair's_order": {"disagree": 0}, "mean_difference": 0.64, "mean_absolute_difference_as_percent_of_the_mean_size": 18.6, "mean_absolute_difference_in_changes_between_members_as_percent_of_their_mean_size": 2.8}, "r²SCAN against HSE06": {"on_each_member's_sign": {"disagree": 0}, "on_each_pair's_order": {"disagree": 0}, "mean_absolute_difference_as_percent_of_the_mean_size": 29.0, "mean_absolute_difference_in_changes_between_members_as_percent_of_their_mean_size": 10.1}}}, {"quantity": "the mean of the two charges' relaxation energies, in eV", "methods_and_checks": ["DFT, in supercells of 120 to 224 sites, with the screened hybrid HSE06, r²SCAN with 1/ε∞ of exact exchange (DD-r²SCAN), the middle-range hybrid HISS and plain r²SCAN. Each has its own band edges and its own curves, along the line between the two charges' minima. A small v is a vacancy. These missed their lab check: 20 in HSE06, mostly in GaN, were too large by 0.17 eV on average (53% of their mean), as an offset and not a factor, though changes within a host were good to 28%."], "members": [{"member": "(+1/0)", "note": "Its own record has further notes. HSE06's rests on an extended curve. In r²SCAN the relaxation energy of v_Si–H_i(+1) is from a calculated point that the curves leave out, where the carrier has partly spread.", "HSE06": 3.41, "DD-r²SCAN": 3.71, "HISS": 3.61}, {"member": "(-1/-2)", "note": "-2 is never the stable charge. Its own record has further notes. HSE06's, HISS's and r²SCAN's rest on an extended curve.", "HSE06": 3.94, "DD-r²SCAN": 4.69, "HISS": 4.61, "r²SCAN": 3.28}]}, {"quantity": "the classical barrier to capturing an electron, in eV, where the level is in the gap and the curves give one under 2.5", "methods_and_checks": ["DFT, in supercells of 120 to 224 sites, with the screened hybrid HSE06, r²SCAN with 1/ε∞ of exact exchange (DD-r²SCAN), the middle-range hybrid HISS and plain r²SCAN. Each has its own band edges and its own curves, along the line between the two charges' minima. A small v is a vacancy. These missed their lab check: half of 16 in HSE06 were 0.12 to 2.3 eV where the measured activation energy is under 0.09, so a high one doesn't show that the real capture is slow."], "members": [{"member": "(+1/0)", "note": "Its own record has further notes. r²SCAN's rests on an extended curve."}, {"member": "(-1/-2)", "note": "-2 is never the stable charge. Its own record has further notes.", "DD-r²SCAN": 0.06}]}]}